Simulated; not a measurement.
{"material": "amorphous Ge₀.₉Ti₀.₁O₂ on GaN", "family": "amorphous insulators on GaN and silicon carbide", "design": {"channel": "GaN", "host": "Ge", "guest": "Ti", "share": 0.1, "nitrogen": 0}, "what": "one cell of amorphous Ge₀.₉Ti₀.₁O₂", "formula": "Ti4Ge34O76", "method": "Quenched from the melt with the learned potential PET-MAD, which also gave the vibrations, and relaxed with its cell in r²SCAN (our DFT code). The gap with vibrations is from one snapshot, so its difference from the gap at rest is noisy. A gap is at Γ. It passes over one filled level for every 20 anions, and up to as many empty ones that are spread over fewer than ten atoms. The optical permittivity is from r²SCAN in VASP.", "check_against_measurements": {"summary": "Barriers for holes were compared with 18 photoemission values from three groups, mostly of simple oxides on GaN. A change of insulator within one group's values was 0.63 eV off, against 1.03 eV for predicting no change, but among the metal oxides alone it was hardly better than predicting no change. Barriers for electrons failed the same check (1.6 eV off, no better than no change), and oxynitrides, the interface's own dipole and the other properties are unchecked.", "properties": {"barrier for holes": {"bar": "missed, with an error in a change of 0.63 eV, where 0.5 was allowed and predicting no change gives 1.03", "least_change_taken_as_resolved": "0.65 eV"}}, "failed": {"barrier for electrons": "an error in a change of 1.63 eV, against a bar of 0.50 and 1.60 for predicting no change"}}, "known_limit": "Against 12 measured cases on GaN and SiC, ten of this method's conduction edges were within about 0.8 eV, as often high as low. MgO's was about 3 eV too low, and that of an oxide of Al and Ti 1.5 eV too high. So a change in the barrier for electrons between insulators was no better than predicting none.", "caveats": ["By our own rule, a cell is partly crystallised if its cations' strongest Bragg peak is over half a perfect crystal's. Glassy ones have 0.15 to 0.4 of it, and some lie between.", "The hybrid's gaps of these glasses can miss those of real films by about 2 eV either way. Silica's is 9.9 eV against a measured 8.9 (Afanas'ev and Stesmans, 2000), and MgO's barriers on GaN are 2.3 eV for holes and 0.1 for electrons, against a measured 1.2 and 2.8 (Supardan and colleagues, 2019)."], "quench_ps": 14.7, "partly_crystallised": false, "density_g_cm3": 3.56, "optical_permittivity_zz": 2.674, "gap_ev": {"r2scan": 3.949, "hse06": 5.128, "dielectric_dependent_pbe0": 7.193, "dielectric_dependent_pbe0_with_vibrations": 6.832}, "cations": {"Ge": {"anions_around": 4.029, "median_bond_angstrom": 1.747}, "Ti": {"anions_around": 4.5, "median_bond_angstrom": 1.83}}, "largest_force_left_ev_angstrom": 0.036, "structure_from_learned_potential": {"lattice_angstrom": [[12.166, 0.0, 0.0], [0.0, 12.166, 0.0], [0.0, 0.0, 12.166]], "sites_fractional": [["O", 0.5804, 0.8736, 0.6147], ["O", 0.6425, 0.9062, 0.2607], ["O", 0.5245, 0.5335, 0.426], ["Ge", 0.8999, 0.9337, 0.8069], ["Ge", 0.4582, 0.9431, 0.9713], ["O", 0.9081, 0.4913, 0.8712], ["O", 0.7144, 0.2856, 0.1543], ["Ge", 0.9219, 0.8536, 0.0277], ["Ge", 0.3149, 0.8711, 0.381], ["O", 0.1794, 0.0152, 0.5646], ["Ge", 0.1932, 0.2298, 0.9001], ["O", 0.0482, 0.0513, 0.3856], ["O", 0.0912, 0.5534, 0.9945], ["Ge", 0.6427, 0.5993, 0.3828], ["Ge", 0.7146, 0.1093, 0.4647], ["Ge", 0.2826, 0.3055, 0.5066], ["Ti", 0.2478, 0.5024, 0.7026], ["O", 0.7958, 0.933, 0.7094], ["Ge", 0.2617, 0.7563, 0.6119], ["O", 0.9083, 0.8177, 0.8887], ["O", 0.3735, 0.5461, 0.2493], ["O", 0.9968, 0.1476, 0.1921], ["Ge", 0.3746, 0.5502, 0.9271], ["Ge", 0.2605, 0.5385, 0.1612], ["O", 0.9641, 0.9339, 0.5468], ["O", 0.8486, 0.2378, 0.7698], ["O", 0.2343, 0.1744, 0.7704], ["Ge", 0.516, 0.0064, 0.5903], ["O", 0.7636, 0.577, 0.4593], ["Ge", 0.1033, 0.7264, 0.4213], ["O", 0.3362, 0.3919, 0.408], ["O", 0.6241, 0.1797, 0.3776], ["O", 0.1835, 0.8182, 0.3462], ["O", 0.8766, 0.3392, 0.5735], ["O", 0.9997, 0.9702, 0.0524], ["Ti", 0.6677, 0.2992, 0.2977], ["Ge", 0.891, 0.2141, 0.636], ["O", 0.786, 0.865, 0.0764], ["O", 0.7065, 0.4236, 0.957], ["O", 0.3139, 0.4851, 0.0388], ["O", 0.3435, 0.4677, 0.8137], ["O", 0.0174, 0.3841, 0.3994], ["O", 0.3135, 0.2472, 0.9759], ["Ge", 0.8203, 0.5943, 0.2176], ["O", 0.3464, 0.818, 0.5131], ["O", 0.5115, 0.5856, 0.9493], ["O", 0.0323, 0.9674, 0.7598], ["O", 0.5013, 0.9616, 0.4452], ["O", 0.8864, 0.9415, 0.2668], ["O", 0.8012, 0.7645, 0.5689], ["Ti", 0.8838, 0.4313, 0.4594], ["Ge", 0.18, 0.0779, 0.4317], ["O", 0.6086, 0.7389, 0.3999], ["O", 0.7317, 0.9466, 0.4653], ["O", 0.1327, 0.7884, 0.9347], ["O", 0.862, 0.539, 0.0942], ["O", 0.1496, 0.4545, 0.2061], ["O", 0.1276, 0.7461, 0.5618], ["O", 0.3058, 0.6223, 0.637], ["Ge", 0.663, 0.3046, 0.0235], ["Ge", 0.7758, 0.8651, 0.2199], ["O", 0.2266, 0.3896, 0.6081], ["Ge", 0.6023, 0.8592, 0.4711], ["O", 0.6842, 0.5532, 0.2512], ["O", 0.9863, 0.7424, 0.0945], ["O", 0.1943, 0.2199, 0.4333], ["O", 0.565, 0.7351, 0.1277], ["O", 0.7301, 0.6518, 0.947], ["O", 0.1278, 0.1302, 0.9795], ["O", 0.2908, 0.0131, 0.3664], ["O", 0.2559, 0.8346, 0.7313], ["O", 0.6932, 0.1951, 0.935], ["Ge", 0.4416, 0.4542, 0.3366], ["Ge", 0.8259, 0.1707, 0.8924], ["Ge", 0.2605, 0.8049, 0.8709], ["Ge", 0.8028, 0.528, 0.9633], ["O", 0.0243, 0.1615, 0.6333], ["O", 0.3225, 0.9168, 0.9332], ["Ge", 0.006, 0.1141, 0.0529], ["Ge", 0.8763, 0.6673, 0.4962], ["O", 0.8192, 0.1107, 0.5681], ["Ge", 0.9357, 0.074, 0.3002], ["O", 0.4563, 0.2439, 0.7911], ["Ge", 0.8277, 0.9066, 0.5735], ["O", 0.8036, 0.7304, 0.2607], ["O", 0.1417, 0.5939, 0.3795], ["O", 0.9469, 0.5529, 0.5398], ["Ge", 0.5193, 0.8506, 0.2015], ["O", 0.3201, 0.6789, 0.896], ["O", 0.1027, 0.3416, 0.8861], ["Ge", 0.4466, 0.2142, 0.9324], ["O", 0.6134, 0.1086, 0.5787], ["O", 0.8223, 0.1398, 0.3562], ["O", 0.4134, 0.8164, 0.2915], ["O", 0.5434, 0.8353, 0.9236], ["O", 0.5328, 0.3633, 0.2772], ["O", 0.8462, 0.0297, 0.8975], ["O", 0.412, 0.0327, 0.6844], ["Ge", 0.0517, 0.4769, 0.8796], ["O", 0.4667, 0.9502, 0.1146], ["O", 0.7643, 0.3745, 0.3794], ["O", 0.5195, 0.3016, 0.0182], ["Ge", 0.1078, 0.6896, 0.0364], ["Ge", 0.0648, 0.49, 0.3165], ["Ge", 0.3659, 0.1696, 0.708], ["O", 0.4877, 0.0757, 0.9303], ["O", 0.376, 0.2201, 0.5742], ["O", 0.2103, 0.6731, 0.1369], ["Ti", 0.5927, 0.7052, 0.9828], ["O", 0.924, 0.5396, 0.3033], ["O", 0.1164, 0.5345, 0.7649], ["O", 0.9617, 0.7457, 0.4094], ["O", 0.9158, 0.2121, 0.996], ["Ge", 0.0505, 0.0196, 0.6265]]}, "structure_after_r2scan": {"lattice_angstrom": [[12.087, 0.031, 0.322], [0.031, 12.083, -0.064], [0.322, -0.064, 12.391]], "sites_fractional": [["O", 0.5667, 0.8743, 0.6215], ["O", 0.6344, 0.9021, 0.2539], ["O", 0.5159, 0.5331, 0.417], ["Ge", 0.8947, 0.9403, 0.8089], ["Ge", 0.4674, 0.9439, 0.9697], ["O", 0.9099, 0.4819, 0.8848], ["O", 0.6997, 0.257, 0.1481], ["Ge", 0.93, 0.8644, 0.0311], ["Ge", 0.3201, 0.8609, 0.3825], ["O", 0.1729, 0.004, 0.5497], ["Ge", 0.1954, 0.2376, 0.9155], ["O", 0.0715, 0.0392, 0.3475], ["O", 0.0934, 0.5705, 0.9947], ["Ge", 0.6398, 0.595, 0.3799], ["Ge", 0.7213, 0.104, 0.4857], ["Ge", 0.2746, 0.3039, 0.5119], ["Ti", 0.2428, 0.4989, 0.7025], ["O", 0.7963, 0.9014, 0.719], ["Ge", 0.2563, 0.75, 0.6109], ["O", 0.9228, 0.8315, 0.8939], ["O", 0.3755, 0.5298, 0.2398], ["O", 0.9619, 0.1659, 0.2019], ["Ge", 0.3771, 0.5513, 0.9137], ["Ge", 0.2653, 0.5354, 0.1541], ["O", 0.9552, 0.933, 0.5394], ["O", 0.8991, 0.2447, 0.768], ["O", 0.2278, 0.1809, 0.784], ["Ge", 0.5026, 0.0063, 0.5892], ["O", 0.7577, 0.5645, 0.4529], ["Ge", 0.1051, 0.7162, 0.424], ["O", 0.3272, 0.4001, 0.4203], ["O", 0.6563, 0.1549, 0.3706], ["O", 0.1888, 0.8085, 0.3517], ["O", 0.8514, 0.3313, 0.5625], ["O", 0.9901, 0.991, 0.0505], ["Ti", 0.6635, 0.281, 0.2931], ["Ge", 0.8895, 0.2147, 0.6303], ["O", 0.7914, 0.8632, 0.0813], ["O", 0.7026, 0.4484, 0.0147], ["O", 0.3188, 0.4879, 0.0285], ["O", 0.3408, 0.4655, 0.8066], ["O", 0.0104, 0.3734, 0.3832], ["O", 0.3192, 0.2435, 0.9803], ["Ge", 0.8253, 0.6046, 0.2179], ["O", 0.3456, 0.8098, 0.5126], ["O", 0.5146, 0.587, 0.928], ["O", 0.0212, 0.9859, 0.7485], ["O", 0.4998, 0.9539, 0.4491], ["O", 0.8703, 0.9566, 0.272], ["O", 0.7927, 0.7494, 0.5668], ["Ti", 0.874, 0.4174, 0.4465], ["Ge", 0.1852, 0.0703, 0.4214], ["O", 0.6131, 0.7358, 0.4071], ["O", 0.7304, 0.9411, 0.4813], ["O", 0.1489, 0.8073, 0.9485], ["O", 0.8738, 0.5778, 0.088], ["O", 0.1511, 0.4515, 0.1963], ["O", 0.124, 0.7338, 0.5627], ["O", 0.3045, 0.6167, 0.6352], ["Ge", 0.6626, 0.3111, 0.0261], ["Ge", 0.7737, 0.8684, 0.222], ["O", 0.2079, 0.3855, 0.6125], ["Ge", 0.5994, 0.8537, 0.4816], ["O", 0.6877, 0.5594, 0.2476], ["O", 0.0008, 0.7649, 0.104], ["O", 0.2038, 0.2127, 0.4307], ["O", 0.567, 0.7273, 0.1162], ["O", 0.7372, 0.6565, 0.9317], ["O", 0.1264, 0.1536, 0.0092], ["O", 0.3031, 0.0038, 0.3641], ["O", 0.2437, 0.83, 0.7287], ["O", 0.7055, 0.2395, 0.9077], ["Ge", 0.4349, 0.447, 0.3364], ["Ge", 0.8376, 0.1872, 0.8834], ["Ge", 0.269, 0.8112, 0.8641], ["Ge", 0.8062, 0.5385, 0.9727], ["O", 0.0209, 0.1616, 0.5923], ["O", 0.3427, 0.9253, 0.907], ["Ge", 0.9939, 0.1336, 0.0663], ["Ge", 0.8711, 0.6535, 0.4905], ["O", 0.7919, 0.1109, 0.613], ["Ge", 0.9385, 0.0763, 0.312], ["O", 0.4596, 0.2331, 0.7912], ["Ge", 0.8241, 0.8898, 0.5812], ["O", 0.8094, 0.7385, 0.2711], ["O", 0.1414, 0.5832, 0.3751], ["O", 0.9398, 0.5363, 0.5272], ["Ge", 0.5182, 0.8418, 0.194], ["O", 0.3209, 0.6808, 0.8875], ["O", 0.1144, 0.3556, 0.9007], ["Ge", 0.4538, 0.2133, 0.9318], ["O", 0.5941, 0.1144, 0.5726], ["O", 0.8598, 0.133, 0.4191], ["O", 0.4194, 0.8011, 0.2923], ["O", 0.5581, 0.8384, 0.9208], ["O", 0.5249, 0.3434, 0.2901], ["O", 0.829, 0.0436, 0.8866], ["O", 0.3931, 0.0339, 0.6813], ["Ge", 0.0548, 0.4859, 0.8892], ["O", 0.4523, 0.9338, 0.1107], ["O", 0.7613, 0.3651, 0.3591], ["O", 0.5203, 0.3097, 0.0101], ["Ge", 0.1201, 0.7031, 0.043], ["Ge", 0.0634, 0.4846, 0.3089], ["Ge", 0.3585, 0.1736, 0.7136], ["O", 0.5081, 0.0797, 0.9483], ["O", 0.3703, 0.2295, 0.5839], ["O", 0.219, 0.6736, 0.138], ["Ti", 0.5966, 0.7031, 0.9716], ["O", 0.9248, 0.5383, 0.2945], ["O", 0.1136, 0.5418, 0.7703], ["O", 0.9631, 0.7376, 0.4137], ["O", 0.9093, 0.2234, 0.9969], ["Ge", 0.0419, 0.0201, 0.6125]]}, "run_times": ["r²SCAN and HSE06 on the channel's crystal in our DFT code (4 atoms): 11 s on 16 vCPUs (Intel Xeon).", "melt, quench and vibrations of the glass with PET-MAD, 6 runs (114 atoms): 1,868 to 2,656 s each on 4 vCPUs (AMD EPYC).", "r²SCAN relaxation of the glass in our DFT code, 6 runs (114 atoms): 169 to 753 s each on 16 vCPUs (AMD EPYC).", "levels of the glass in our DFT code, once with HSE06 and twice with dielectric-dependent PBE0, 6 runs (114 atoms): 479 to 889 s each on 16 vCPUs (AMD EPYC, Intel Xeon).", "melt and quench of the insulator on the channel with PET-MAD, 10 runs (297 atoms): 1,477 to 2,545 s each on 16 vCPUs (AMD EPYC).", "r²SCAN relaxation of the stack in our DFT code, 10 runs (387 atoms): 447 to 1,487 s each on 16 vCPUs (Intel Xeon)."]}